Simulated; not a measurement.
{"what": "Modifying a surface, as before an etch: H replaced by I, on diamond(111), with one H on each top C atom", "coverage": "4 exchanges in the cell, which is 4.6 per nm², or 1/4 for each (1×1) cell of the unreconstructed face", "series": "The coverage changes, through 1, 4, 8 and 12 in the cell.", "method": "Plane-wave PAW DFT in our DFT code, with a smooth cutoff centred on 570 eV, a Γ-centred 3×3 mesh, a dipole correction, and Gaussian smearing of 0.02 eV, extrapolated to zero. Slabs and gases were relaxed in r²SCAN+rVV10. RPBE, rev-vdW-DF2 and HSE06 are single points on the r²SCAN+rVV10 structures and lattice, and of those only rev-vdW-DF2 has dispersion. The cell keeps the untreated lattice, so a modified layer can be strained. Energies have no zero-point, thermal or spin–orbit terms, and none is a barrier. Each slab's energy had a search for lower electronic states, spin-polarised ones included (a lighter one in HSE06). Each gas is the lowest of a few shapes, in each functional's own lowest spin, which needn't be the measured ground state.", "starting_surface": "C₉₆H₃₂, over 87.7 Å². The slab was cut from the bulk crystal, with 3 bilayers and an H-capped back. The lowest bilayer and its H are held.", "search": "Basin hopping with short anneals, on the learned potentials PET-MAD-XS and PET-MAD-S (1.6), which have no spin, tried 8,264 structures, with the added atoms on the surface, in its bonds and beneath it. The lowest structures at a lower coverage (repeated at other sites), at a neighbouring coverage (after a further search) and with other added elements were also tried here, first on a learned potential. The surface's own atoms could move, but none was added or lost beyond the exchange, which fixes only the net composition. A structure didn't count if a molecule had come off (but for a hydride that hydrogen bonds hold), if two like added atoms had bonded, if one lay among the held atoms, or if it stood over 6 Å above the starting top. DFT calculated 4 of them and relaxed 2, with PET-MAD-S choosing the optimiser's steps. The lowest in this cell needn't be the real surface's form, nor one that it can reach.", "known_errors": "This kind's check against measurements passed for structures, and missed for energies and levels. In r²SCAN+rVV10, 25 bond lengths of adatoms on metals, Si and Ge were off by a mean 1.3% (0.03 Å), and the commonest site was right in all 30 layers, though for I on Ni(100) the lowest structure was a rebuilt one, and not the measured overlayer. It overbound H, O, Cl and I on metals by a mean 12% of the bond to the free atom (0.41 eV in 14 cases, against a mark of 8%), and by 28% in the four with a halogen. On those 14, rev-vdW-DF2 erred by 12% and RPBE by 5%. They take the lowest calculated coverage, which can be below the measured one. In r²SCAN+rVV10, eight changes of a work function, ionisation energy or electron affinity were off by a mean 38% (0.51 eV, against a mark of 25%), and 11 of 12 measured signs were right. The largest error was 87% (2.6 eV), for O on diamond, where the search found a rebuilt layer that the real surface needn't have. No binding energy was checked on a semiconductor. Against nine measured enthalpies of reactions among main-group gases, the bare electronic energies were off by a mean 2% (0.16 eV) in r²SCAN+rVV10, 8% in RPBE, 5% in rev-vdW-DF2 and 2% in HSE06. Against four of tungsten's fluorides, which also lack spin–orbit coupling, r²SCAN+rVV10 overbound by a mean 7% (0.9 eV). Removal energies haven't been checked against measurements, and aren't etch rates. They can jump by several eV between coverages, with how well the hole heals. Of about 1,600 whose remaining atoms another calculation also reached, a fifth were over 10% lower with the rest in its lowest known form. RPBE's removal energies can be far below the others'. In one test each on Si, TiN and HfO₂, relaxing the slabs in RPBE at its own volume raised them by 1, 5 and 19% (up to 0.65 eV), which closed under a fifth of that difference. A second search, twice as hard and from another seed, ended over 0.05 eV a cell above or below the first in 3 of 78 plain overlayers, and in 33 of 76 rebuilt layers. Those 33 differed by a median 3% of the mean reaction energy (0.04 eV), and four by over 10%. On the same structures and one k-point, VASP differed from our DFT code by a mean 0.7% in both 173 reaction energies (0.01 eV) and 100 removal energies (0.03 eV).", "lowest_structure_in_r²SCAN+rVV10": "The added atoms lie on the surface, and break none of its back bonds.", "reaction_energies_eV (negative is downhill)": [{"reaction": "H(surface) + HI(g) → I(surface) + H₂(g)", "mean_from_the_starting_surface": {"r²SCAN+rVV10": 0.55, "RPBE": 1.08, "rev-vdW-DF2": 0.48, "HSE06": 1.0}, "methods_on_its_sign": "they agree", "mean_from_1_to_4_in_the_cell": {"r²SCAN+rVV10": 0.56, "RPBE": 1.12, "rev-vdW-DF2": 0.49, "HSE06": 1.02}}, {"reaction": "H(surface) + 1/2 I₂(g) → I(surface) + 1/2 H₂(g)", "mean_from_the_starting_surface": {"r²SCAN+rVV10": 0.5, "RPBE": 1.04, "rev-vdW-DF2": 0.47, "HSE06": 0.92}, "methods_on_its_sign": "they agree"}], "taking_off_an_atom": {"about": "The energy to take one atom of the surface into the gas, alone or with ligands from within 5 Å. PET-MAD-S ranked up to 12 unlike atoms that have enough within that reach, mostly with only their own and the nearest others, and DFT relaxed what the easiest of those left behind. That had no further search, so each value is an upper bound on its reaction's energy in this cell. A lone atom was taken from a modified site. Bonds and moves are net changes, since a like atom can drop into the hole. Only these products were tried.", "from_this_surface": [{"leaves_as": "CI(g)", "its_unpaired_electrons_in_r²SCAN+rVV10": 1, "energy_eV": {"r²SCAN+rVV10": 10.1, "RPBE": 8.57, "rev-vdW-DF2": 10.03, "HSE06": 10.06}, "methods_on_the_sign": "they agree", "bonds_cut": {"C–C": 3}, "its_ligands": "It had 1 of its 1 ligand already.", "atoms_tried": 4, "largest_move_of_the_rest_Å": 0.12}, {"leaves_as": "CI₂(g)", "its_unpaired_electrons_in_r²SCAN+rVV10": 0, "energy_eV": {"r²SCAN+rVV10": 10.19, "RPBE": 7.98, "rev-vdW-DF2": 10.05, "HSE06": 9.88}, "methods_on_the_sign": "they agree", "bonds_cut": {"C–I": 1, "C–C": 3}, "its_ligands": "It had 1 of its 2 ligands, and took 1 from other atoms.", "atoms_tried": 3, "largest_move_of_the_rest_Å": 0.12}, {"leaves_as": "CI₄(g)", "its_unpaired_electrons_in_r²SCAN+rVV10": 0, "energy_eV": {"r²SCAN+rVV10": 11.72, "RPBE": 8.8, "rev-vdW-DF2": 11.65, "HSE06": 10.71}, "methods_on_the_sign": "they agree", "bonds_cut": {"C–I": 4, "C–C": 3, "C–H": 1}, "net_bonds_gained_by_the_rest": {"C–H": 1}, "its_ligands": "It had none of its 4 ligands, and took 4 from other atoms.", "atoms_tried": 1, "largest_move_of_the_rest_Å": 1.3}], "from_the_starting_surface": [{"leaves_as": "CH(g)", "its_unpaired_electrons_in_r²SCAN+rVV10": 1, "energy_eV": {"r²SCAN+rVV10": 11.48, "RPBE": 10.68, "rev-vdW-DF2": 11.51, "HSE06": 11.79}, "methods_on_the_sign": "they agree", "bonds_cut": {"C–C": 3}, "its_ligands": "It had 1 of its 1 ligand already.", "atoms_tried": 2, "largest_move_of_the_rest_Å": 0.11}]}, "the_modified_layer": {"about": "All in r²SCAN+rVV10, as means over each group. For the surface's own atoms, two numbers are the values before and after the modification. Bonds are judged by distance. A back bond joins two of the starting surface's atoms, other than H and terminal groups, and counts as broken once it's 25% longer or another atom has gone into it. ICOHP (more negative for a stronger covalent bond, and not a bond energy) and the bond order ICOBI come from our DFT code's own, still provisional projection, and compare only between bonds of the same elements. Bader's charges are left out where their basins are in doubt. Löwdin's depend on the projection, and show only trends.", "added_atoms": [{"atoms": "4 I, bonded to 1 C", "height_over_those_Å": 2.31, "Bader_charge_e": -0.07, "Löwdin_charge_e": -0.03, "I–C": {"length_Å": 2.307, "ICOHP_eV": -4.04, "ICOBI": 0.82}}], "lowest_and_highest_added_atom_over_the_starting_top_Å": [1.19, 1.19], "mean_distance_to_the_nearest_like_added_atom_Å": {"I": 5.03}, "the_surface's_atoms": [{"atoms": "4 C, bonded to 1 I of the added atoms", "rise_Å": -0.01, "Bader_charge_e": [0.02, -0.12], "change_of_Löwdin_charge_e": 0.11, "back_bonds_an_atom": {"before": 3.0, "kept": 3.0}, "kept_back_bonds": {"to": "C", "length_Å": [1.532, 1.527], "ICOHP_eV": [-10.78, -11.15], "ICOBI": [0.967, 0.982]}}], "broken_back_bonds_in_the_cell": 0}, "levels_eV": {"about": "The edges are the highest filled and lowest empty levels on the mesh, from the vacuum over the top face. The whole slab's are often states of its untreated back, so the upper half's take only levels with a third or more of their weight above about the starting slab's middle, and can jump by 1 eV or more as a level crosses that share. They are a thin slab's, which may be surface states, and aren't the bulk's ionisation energy or electron affinity.", "edges": {"r²SCAN+rVV10": {"before": {"whole_slab": [-3.81, -0.7], "upper_half": [-3.81, -0.7]}, "after": {"whole_slab": [-5.56, -2.81], "upper_half": [-5.56, -2.81]}}, "HSE06": {"before": {"whole_slab": [-4.24, -0.72], "upper_half": [-4.24, -0.72]}, "after": {"whole_slab": [-5.99, -2.54], "upper_half": [-5.99, -2.54]}}}, "rise_of_the_vacuum_level_over_the_held_atoms'_potential": {"r²SCAN+rVV10": 1.77, "RPBE": 1.69, "rev-vdW-DF2": 1.58, "HSE06": 1.75}}, "other_structures": {"others_that_r²SCAN+rVV10_relaxed_to_within_0.01_to_0.2_eV_a_cell": 1}, "structure": {"about": "Relaxed in r²SCAN+rVV10, in Cartesian Å, and without its 48 deepest atoms.", "cell": [[10.062, 0.0, 0.0], [-5.031, 8.714, 0.0], [0.0, 0.0, 26.0]], "added": ["I 1.26 5.08 10.00", "I 3.77 0.73 10.00", "I 6.29 5.08 10.00", "I 8.80 0.73 10.00"], "others": ["H 6.29 0.73 8.79", "H 5.03 7.26 8.79", "H 2.52 7.26 8.79", "H 3.77 5.08 8.79", "H 7.54 2.90 8.79", "H 5.03 2.90 8.79", "H 0.00 7.26 8.79", "H -2.51 7.26 8.79", "H -1.26 5.08 8.79", "H 2.51 2.90 8.79", "H 0.00 2.90 8.79", "H 1.26 0.73 8.79", "C 2.51 7.26 7.70", "C 6.29 0.72 7.70", "C 0.00 7.26 7.70", "C 3.77 5.08 7.70", "C 2.52 2.91 7.70", "C 5.03 2.91 7.70", "C 5.03 7.26 7.70", "C -1.26 5.08 7.70", "C -2.52 7.26 7.70", "C 7.55 2.91 7.70", "C 1.26 0.72 7.70", "C 0.00 2.91 7.70", "C 1.26 5.08 7.69", "C 6.29 5.08 7.69", "C 8.80 0.73 7.69", "C 3.77 0.73 7.69", "C 2.52 5.81 7.23", "C 5.03 5.81 7.23", "C 5.03 1.45 7.23", "C 7.55 1.45 7.23", "C 6.29 3.63 7.23", "C -2.51 5.81 7.23", "C 0.00 5.81 7.23", "C 0.00 1.45 7.23", "C 2.51 1.45 7.23", "C 3.77 7.99 7.23", "C -1.26 7.99 7.23", "C 1.26 3.63 7.23", "C 3.77 3.63 7.21", "C 1.26 7.99 7.21", "C -3.77 7.99 7.21", "C -1.26 3.63 7.21", "C 0.01 5.81 5.67", "C 2.51 5.81 5.67", "C 2.52 1.45 5.67", "C 5.03 1.45 5.67", "C 5.04 5.81 5.67", "C -2.52 5.81 5.67", "C 7.55 1.45 5.67", "C -0.01 1.45 5.67", "C -1.26 7.99 5.67", "C 1.26 3.64 5.67", "C 3.77 7.99 5.67", "C 6.29 3.64 5.67", "C 1.26 7.99 5.67", "C 3.77 3.63 5.67", "C -3.77 7.99 5.67", "C -1.26 3.63 5.67", "C 3.77 6.54 5.16", "C 6.29 2.18 5.16", "C -1.26 6.54 5.16", "C 1.26 2.18 5.16", "C 1.26 6.54 5.15", "C 5.03 0.00 5.15", "C 7.55 0.00 5.15", "C 3.77 2.18 5.15", "C 2.52 4.36 5.15", "C 5.03 4.36 5.15", "C -3.77 6.54 5.15", "C 0.00 0.00 5.15", "C 2.52 0.00 5.15", "C -1.26 2.18 5.15", "C 7.55 4.36 5.15", "C 0.00 4.36 5.15"]}, "run_times": ["r²SCAN+rVV10 relaxation of the starting surface in our DFT code, with other functionals' single points (128 atoms): 671 s on 16 vCPUs (AMD EPYC 9755).", "r²SCAN+rVV10 relaxations of a gas in our DFT code, with other functionals' single points, 7 runs (2 to 5 atoms): 29 to 1,543 s each on 8 vCPUs (AMD EPYC, AMD EPYC 9755, Intel Xeon).", "relaxations with the treatment undone, on the learned potential PET-MAD-S (1.6): 163 s on 16 vCPUs (AMD EPYC 9755).", "r²SCAN+rVV10 relaxations of the surfaces that products leave behind, in our DFT code, with other functionals' single points, 2 runs (126 atoms): 3,069 to 8,680 s each on 16 vCPUs (Intel Xeon 6975P-C).", "HSE06 single points in our DFT code, from r²SCAN+rVV10's states, 2 runs (128 atoms): 67 to 114 s each on one H100.", "a look for atoms to remove, on the learned potential PET-MAD-S (1.6), 2 runs: 72 to 130 s each on 16 vCPUs (AMD EPYC, AMD EPYC 9755).", "basin hopping on the learned potentials PET-MAD-XS and PET-MAD-S (1.6), 3 runs (128 atoms): 1,326 to 1,713 s each on 16 vCPUs (AMD EPYC).", "r²SCAN+rVV10 relaxations of a coverage's candidates in our DFT code, with other functionals' single points (128 atoms): 482 s on 16 vCPUs (AMD EPYC).", "relaxations with a learned potential, and not DFT (128 atoms): 3 s on one shared H100."]}